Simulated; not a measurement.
{"formula": "SrNb2O6", "space_group": "C2/m", "property": "surface energy and band edges", "of": {"face": "(2 0 -1)", "termination": "O, with Nb at 1.84 Å beneath it as cut"}, "method": {"name": "r²SCAN on a slab, with HSE06 for the band edges that are marked so", "program": "dft", "known_error": "In our tests on ten faces, ionisation energies were on average 0.4 eV off in HSE06 and 0.8 in r²SCAN, and up to 1.1 and 1.7 too low (MgO), and seven faces' affinities 0.3 and 0.4 eV off on average, and up to 0.9 and 1.2; the surface energy is untested."}, "notes": ["The band edges are the crystal's own, and leave out the face's states in the gap.", "The cut isn't flat, but goes round some atoms.", "The cut breaks 7.3 Nb–O (2.28 Å) and 7.3 Sr–O (2.50 Å) bonds per nm², for the two new faces together.", "The slab is bare and stoichiometric. A learned potential (PET-OMat) chose its cut and starting positions, from which r²SCAN relaxed it, with its middle held. A reconstruction may have been missed.", "The remaining notes are on the crystal's structure and ground state.", "In a wide-gap oxide of Ti, V, Nb, Ta, Mo or W, the gap in r²SCAN is typically 0 to 15% below the measured edge of absorption, by our tests."], "values": {"surface_energy_J_per_m2": 0.94, "ionisation_energy_eV": 9.59, "electron_affinity_eV": 5.47, "ionisation_energy_hse06_eV": 10.43, "electron_affinity_hse06_eV": 5.22, "gap_at_face_eV": 3.52, "filled_surface_states_above_valence_top_eV": 0.61, "tensile_surface_stress_averaged_over_directions_N_per_m": -0.6, "outer_atoms_move_out_from_slab_middle_A": {"O": -0.33}}, "structure": {"cell": {"a": 9.989, "b": 3.868, "c": 7.539, "beta": 114.58}, "sites": [["Sr", "2a", 0, 0, 0], ["Nb", "4i", 0.1776, 0, 0.6214], ["O", "4i", 0.0153, 0, 0.6775], ["O", "4i", 0.3, 0, 0.4342], ["O", "4i", 0.3266, 0, 0.8626]], "relaxed_in": "r²SCAN", "starting_structure": "a calculated one from the Alexandria database", "slab": {"atoms": 45, "thickness_A": 24.1, "surface_cell": {"a": 3.87, "b": 7.36, "gamma": 74.8}}}, "ground_state": {"method": "r²SCAN", "program": "dft", "energy_above_hull_meV_per_atom": 23, "magnetic_order": "none"}, "notes_on_the_results": {"notes": ["The remaining notes are on the crystal's structure and ground state.", "The crystal lies 23 meV per atom above another structure of this formula, a measured one (COD 1530911) in space group P2_1/c."]}, "run_times": {"this_property": ["The learned potential PET-OMat, first guess at the structure, which DFT may not use (9 atoms): 8 s on 4 vCPUs (AMD EPYC).", "The learned potential PET-OMat, screening and relaxations of candidate slabs, 3 runs (at most 128 atoms): from 85 s (1 face) to 5.5 min (13 faces) on 16 vCPUs (AMD EPYC), summing to 9.1 min.", "r²SCAN relaxation in a fixed cell, 6 runs (cell with vacuum): from 11 s (27 atoms, 10 k-points, 5 steps) to 31 s (81 atoms, 6 k-points, 7 steps) on 16 vCPUs (AMD EPYC), summing to 2.4 min.", "r²SCAN single point, 8 runs: from 6 s (9 atoms, 90 k-points) to 38 s (54 atoms, 4 k-points, cell with vacuum) on 4 vCPUs (AMD EPYC), summing to 3.0 min.", "r²SCAN single point, 4 runs (cell with vacuum): from 17 s (45 atoms, 18 k-points) to 24 s (81 atoms, 9 k-points) on 16 vCPUs (AMD EPYC), summing to 81 s.", "r²SCAN single point with band energies, 3 runs (cell with vacuum): from 34 s (45 atoms, 18 k-points, bands at 21 k-points) to 51 s (81 atoms, 9 k-points, bands at 17 k-points) on 16 vCPUs (AMD EPYC), summing to 2.2 min.", "r²SCAN single point with band energies, 2 runs (9 atoms, bands at 1 k-point): 4 s (36 k-points) and 4 s (81 k-points) on 4 vCPUs (AMD EPYC).", "HSE06 single point with band energies (9 atoms, 36 k-points, bands at 4 k-points): 11 s on 16 vCPUs (AMD EPYC).", "HSE06 single point, 3 runs (cell with vacuum): from 34 s (27 atoms, 8 k-points) to 65 s (54 atoms, 4 k-points) on 16 vCPUs (AMD EPYC), summing to 2.3 min.", "Together these used 4.9 vCPU-hours.", "These runs were for 3 cuts of its faces together."]}}